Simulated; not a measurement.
{"fragment": "acac", "formula": "C5H7O2", "abbreviations": {"acac": "acetylacetonate, C5H7O2"}, "face": "RhAl(110)", "about": "Part of a network of reactions for the thermal atomic layer deposition of RhAl on itself. The slab was cut from the crystal at rev-vdW-DF2's lattice (a = 2.990 Å), and is 6.4 Å thick, with its lowest 50% of atoms held and Al and Rh outermost. In rev-vdW-DF2 it had the lowest surface energy of 8 endings of 5 low-index faces that aren't polar, each in its smallest cell, at chemical potentials midway between those of the film's equilibria with its two neighbouring solids. In rev-vdW-DF2's tests of this slab with Cl, CO and an adatom, a finer k-mesh than the energies' moved an energy of adsorption by up to 0.04 eV (2.3%), a wider cell (where the site was the same) by 0.009 eV (0.5%), and more held layers by 0.06 eV (3.7%), where the percentages are of those energies' mean size.", "method": "Plane-wave PAW DFT. rev-vdW-DF2 made the structures and vibrations, from starts that learned potentials proposed, and r²SCAN+rVV10, optB88-vdW and RPBE are single points on those structures. optB88-vdW is close kin to rev-vdW-DF2, so their agreement shows little, and RPBE has no dispersion, so it binds large fragments too weakly. A star marks what is adsorbed. Each fragment is alone in its cell on a clean face, where a film that grows is crowded and rough. Energies are electronic, with no zero-point energy unless they say so. The slab is Al32Rh32, with its lowest 32 atoms held, in a cell of 1.01 nm² by 25 Å, with a dipole correction. Its k-mesh is 2×2 shifted for structures and 3×3 for energies, which are extrapolated from a Gaussian smearing of 0.2 eV. Each energy had a search for lower electronic states. rev-vdW-DF2's also tested for a magnet, and the other methods have spin only where it found one. Free molecules and solids were relaxed in rev-vdW-DF2 too, in cells and meshes of their own, and each method has one cutoff for them and the slab. Atoms count as bonded within 1.22 times the sum of their covalent radii plus 0.1 Å, and hollows of different stacking aren't told apart. Wavenumbers are with the slab held still, so by the reduced mass the stretch of a bond to one of its atoms is too low, by up to about half where that atom is much the lighter.", "search": "The learned potential PET-MAD relaxed 112 starts, which were made by docking it at random sites. It then tried 96 changes to the lowest. Another learned potential relaxed 144 more starts. DFT relaxed 5 of the proposed structures.", "known_errors": ["Against 9 binding energies of H, O and small molecules on Ru, Rh and Ir, derived from measurements, the mean absolute error was 0.33 eV (29% of the mean size) in rev-vdW-DF2, 0.49 (43%) in r²SCAN+rVV10, 0.33 (29%) in optB88-vdW and 0.29 (25%) in RPBE. In rev-vdW-DF2, all of them were too strong. RPBE's error is mostly that of NH₃ and two alkanes, which it binds too weakly or not at all. In rev-vdW-DF2, 7 differences between them of over 0.2 eV (0.61 on average) were 25% off, and 100% had the right sign. So rev-vdW-DF2 missed our pass mark (0.2 eV and 25%, with differences under 50% off and 85% right in sign). Trends between faces are barely tested. No measured case had a halogen, a precursor or a large ligand, or was on Mo or a compound.", "A random 75 early fragments were searched again, about three times as hard and from another seed. In rev-vdW-DF2 that found a state over 0.1 eV lower (3% of a mean formation energy) in 6 of them, by at most 0.8 eV. The larger ones among them had had about 50 to 65 starts on PET-MAD, where later ones have 112."], "formation_energy_eV": {"reaction": "5 CH4(g) + 2 H2O(g) → acac* + 8.5 H2(g)", "rev-vdW-DF2": 4.0, "r²SCAN+rVV10": 4.53, "optB88-vdW": 3.85, "RPBE": 6.42, "range": "2.57 eV, 55% of their mean size (0.68 eV without RPBE)", "signs": "agree"}, "in_rev-vdW-DF2": {"bonded": "O to 1 Al; C to 1 Rh (×2); O to 1 Al and 1 Rh", "bonds_to_the_slab_Å": {"O6–Al(s)": [1.87], "C7–Rh(s)": [2.27], "C9–Rh(s)": [2.2], "O14–Al(s)": [1.93], "O14–Rh(s)": [2.26]}, "own_bonds_Å": {"C1–C5": 1.5, "C5–O6": 1.31, "C5–C7": 1.42, "C7–C9": 1.49, "C9–C10": 1.51, "C9–O14": 1.36}, "bader_charge_e": -1.28, "bader_charges_e": {"C1": 0.01, "C5": 0.65, "O6": -1.3, "C7": -0.1, "C9": 0.49, "C10": 0.03, "O14": -1.25}, "work_function_eV": {"clean": 5.05, "with_it": 4.17}, "d_band_centre_of_the_bonded_atoms_when_clean_eV": -1.61, "largest_move_of_a_slab_atom_Å": 0.26, "poses_and_their_eV_above_it_on_the_structures_mesh": [["O to 1 Al; C to 1 Rh (×2); O to 1 Al and 1 Rh", 0.0], ["C to 1 Rh (×3); O to 1 Al and 1 Rh; O to 2 Al", 0.14], ["O to 1 Al (×2)", 0.2], ["O to 2 Al; O to 1 Al", 0.22]], "structure_Å": "C1 0.00 0.00 3.14; H2 -1.10 -0.03 3.20; H3 0.38 -0.96 2.76; H4 0.41 0.13 4.16; C5 0.49 1.15 2.31; O6 1.76 1.14 1.99; C7 -0.31 2.29 2.06; H8 -1.29 2.32 2.55; C9 0.36 3.61 1.94; C10 1.32 4.06 3.01; H11 2.12 3.33 3.16; H12 0.76 4.16 3.96; H13 1.76 5.04 2.75; O14 -0.46 4.60 1.47; Al(s) 2.01 1.64 0.20; Rh(s) -0.72 1.67 -0.09; Rh(s) 1.03 4.00 -0.12; Al(s) -1.70 4.16 0.05"}, "run_times": ["a search for a fragment's poses with the learned potential PET-MAD (78 atoms): 558 s on 16 vCPUs (Intel Xeon).", "relaxations with a learned potential, and not DFT (78 atoms): 19 s on one shared H100.", "rev-vdW-DF2 relaxation of a slab, 6 runs (64 to 78 atoms): 21 to 427 s each on 16 vCPUs (AMD EPYC, Intel Xeon).", "rev-vdW-DF2 single point on a slab, with a search for lower electronic states, 3 runs (64 to 78 atoms): 12 to 230 s each on 16 vCPUs (AMD EPYC).", "r²SCAN+rVV10 single point on a slab, with a search for lower electronic states, 2 runs (64 to 78 atoms): 72 to 119 s each on 16 vCPUs (AMD EPYC).", "optB88-vdW single point on a slab, with a search for lower electronic states, 2 runs (64 to 78 atoms): 21 to 35 s each on 16 vCPUs (AMD EPYC).", "RPBE single point on a slab, with a search for lower electronic states, 2 runs (64 to 78 atoms): 18 to 39 s each on 16 vCPUs (AMD EPYC, Intel Xeon).", "rev-vdW-DF2 force constants of an adsorbate by finite differences in the DFT code, 3 runs (78 atoms): 233 to 676 s each on 16 vCPUs (AMD EPYC, Intel Xeon)."]}